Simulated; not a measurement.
{"formula": "Rh3CuAl4", "space_group": "Pmmm", "property": "plasma frequency and Fermi velocity", "method": {"name": "r²SCAN", "program": "The DFT code and BoltzTraP2 26.3.1", "known_error": "In our tests on 28 metals, its plasma frequencies missed the measured ones by 13% in the median and were mostly too high, most of all in the magnets Fe and FeSn, at 1.7 and 2.6 times the measured."}, "notes": ["BoltzTraP2 interpolated the bands from 832 irreducible k-points. The sums over the Fermi surface are at 300 K, without spin–orbit coupling. The plasma frequency is Drude's, unscreened. All electrons are taken to have one mean free path λ, which isn't calculated. Correlations that make electrons heavier are left out."], "structure": {"cell": {"a": 2.948, "b": 4.22, "c": 8.478}, "sites": [["Rh", "1a", 0, 0, 0], ["Rh", "2r", 0, 0.5, 0.2501], ["Cu", "1c", 0, 0, 0.5], ["Al", "1f", 0.5, 0.5, 0], ["Al", "1h", 0.5, 0.5, 0.5], ["Al", "2s", 0.5, 0, 0.2507]], "relaxed_in": "r²SCAN", "starting_structure": "a calculated one from the Alexandria database"}, "values": {"plasma_frequency_eV": 4.79, "rms_fermi_velocity_1e5_m_per_s": 5.52, "resistivity_times_mean_free_path_1e-16_ohm_m2": 13.5, "lowest_plasma_frequency_eV": 4.18, "highest_plasma_frequency_eV": 5.28, "resistivity_times_mean_free_path_along_best_axis_1e-16_ohm_m2": 10.7, "resistivity_times_mean_free_path_along_worst_axis_1e-16_ohm_m2": 20.2}, "ground_state": {"method": "r²SCAN", "program": "dft", "energy_above_hull_meV_per_atom": 40, "magnetic_order": "none"}, "notes_on_the_results": {"notes": ["The plasma frequency is 5.28 eV along b, 4.86 along c and 4.18 along a, with a root mean square of 4.79. On their own k-mesh, these sums have 0.38 states per eV and atom at the Fermi level.", "The resistivity times λ is 10.7 × 10⁻¹⁶ Ω m² along b, 12.6 along c and 20.2 along a, with a harmonic mean of 13.5."]}, "run_times": {"this_property": ["r²SCAN single point with band energies (8 atoms, 420 k-points, bands at 138 k-points): 12 s on 4 vCPUs (AMD EPYC).", "r²SCAN single point with band energies, 4 runs (8 atoms, 420 k-points): from 7 s (bands at 320 k-points) to 10 s (bands at 832 k-points) on 16 vCPUs (AMD EPYC), summing to 34 s.", "BoltzTraP2, band interpolation and Boltzmann transport, 3 runs (8 atoms, 6 bands): from 8 s (138 irreducible k-points) to 13 s (832 irreducible k-points) on 4 vCPUs (AMD EPYC), summing to 30 s.", "Together these used 12 vCPU-minutes."]}}